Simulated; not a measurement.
{"film": "amorphous InGaZnO₄ of low density (4.75 g/cm³)", "defect": "one added H", "method": "Plane-wave PAW DFT in VASP 6.6.1, with the potentials In_d, Ga_d_GW, Zn, O and H, at 450 eV, in a periodic amorphous cell of about 72 metal atoms, made self-consistent at the one k-point (¼, ¼, ¼). Each run begins with a rough one in PBEsol, which in a charged cell gives a BRMIX warning, as it starts from neutral atoms. Every run is a single point at a structure that r²SCAN relaxed in our DFT code, in a cell that a learned potential had quenched. A defect's structure is a minimum from a search about one site. It needn't be the lowest there, nor its charge the stable one. The cell has one defect for about 100 O, and a uniform background cancels any charge. Its O are matched to the perfect film's by the least movement, which also names any vacant site, and a distance from the defect is from the nearest of that site and its H. The O K edge is the absorption of X-rays by one O's 1s electron, in the dipole approximation, as the mean of three polarisations. The cell is made self-consistent, without spin, with a whole 1s electron or half of one taken from that O and from the cell, in the meta-GGA r²SCAN or LAK. With that density held, the empty levels are found at four special k-points. A line's energy is its level, plus the cost in total energy of the whole hole in the same functional, plus one constant for each method, which puts crystalline ZnO's highest peak at 537.6 eV, the median of seven published spectra, which span 1.1 eV. Lines are Gaussians, 1 eV wide at half height, and there are no vibrations or excitations of a second electron. Everything is for 528 to 548 eV. The edge is where the cross-section first reaches 0.25 Mb, the mean energy is weighted by it, and a peak is a maximum that stands out by 3% of the highest. An initial-state shift is the depth of r²SCAN's 1s level with no hole, less the mean in the perfect cell. For that, the levels of the half of the atoms that lie furthest from the defect are aligned with the perfect cell's. The O is the hydroxyl's, or at a vacancy the one within 4 Å whose level the vacancy changes most, up or down. It's compared with the O at the same site of the perfect film. A film's spectrum would be the mean over all its O. The initial-state shifts aren't corrected for the charged defect's periodic images or background. In, Ga and Zn count as bonded to O within 2.65, 2.35 and 2.5 Å, and to H within 2.45, 2.2 and 2.25, and H to O within 1.3.", "film's_making": "The film is modelled by 8 cubic, periodic and stoichiometric cells of 168 atoms, with no surface and no hydrogen of their own. A learned potential cooled each from a melt, at 10 K/ps from 1,900 to 700 K, in a swollen box that it then released, which left it less dense, with wider voids. r²SCAN relaxed the cells to zero pressure, though a cube keeps a shear stress of about 1 GPa, and aged them: it put a vacancy (neutral, and +2) or a proton at each O, or a hydride beside each metal atom, relaxed, undid that and relaxed again, and kept any form that was over 0.04 eV lower with no O–O or metal–metal bond. A wider search can still find lower ones. A sputtered or ALD film isn't made so, and its structure may differ.", "known_errors": "At three sites in r²SCAN with a whole hole, a 3×3×3 mesh in place of the four k-points changed the cross-section by 1% on average, and moved the edge and peaks by at most 0.1 eV, though a faint peak can come or go. No larger cell was tried, and no second code has repeated a spectrum.", "lab_check": "Six measured peaks of crystalline β-Ga₂O₃, In₂O₃ and Mg(OH)₂ were compared with our nearest ones. On the scale that we had fixed beforehand, from the highest peaks of ZnO and MgO, r²SCAN's with a whole hole were 1.0 eV off on average, or 30% of the peaks' spacing, which misses our bar of 15%. That matched different peaks of MgO, so after seeing the spectra we set the scale here on ZnO alone. On it the miss is 0.5 eV (15%) with a whole hole in either functional, which is no fresh test. Half a hole does as well on the oxides, but gives no separate first peak in the hydroxide. The heights weren't checked, and we found no measured spectrum of a film like these or of a defect.", "series": "O K edges: added H atoms in amorphous InGaZnO₄ of low density (4.75 g/cm³)", "cell": {"name": "cell 2, site 107", "atoms_with_no_defect": "In24 Ga24 Zn24 O96", "side_Å": 13.91, "film's_density_g/cm³": 4.75}, "charge": "+1", "hydrogen_is": "a hydroxyl", "atoms_within_4_Å_of_the_defect_or_described_below,_by_their_numbers_in_this_cell,_xyz_in_Å": "H 168: 0.00 0.00 0.00; O 151: 0.40 0.08 -0.89; O 137: 0.62 -1.41 1.49; Zn 67: -1.28 -0.58 -1.98; In 18: 1.86 -1.59 -0.43; Zn 61: 1.74 1.68 -0.83; O 107: -2.22 -1.23 -0.49; O 155: 3.14 -0.10 0.28; O 141: 0.33 -3.15 -0.62; Ga 29: -0.22 -3.05 1.13; O 82: 0.56 2.86 -1.79; O 167: 2.54 2.51 0.86; Ga 34: 1.53 -1.43 3.10; O 91: 1.73 -2.03 -2.66; In 7: -3.80 -0.59 0.66; O 84: -1.07 -2.14 -3.18; O 143: -1.33 0.59 -3.72", "O": "atom 151", "is": "a hydroxyl's O", "neighbours_(and_how_many_O_each_metal_has)": "Zn at 2.09 Å (4 O), Zn at 2.11 Å (4 O), In at 2.26 Å (6 O); H at 0.975 Å", "from_the_defect_Å": 0.98, "in_the_perfect_film": "Zn at 1.85 Å (3 O), Zn at 1.91 Å (4 O), In at 2.08 Å (6 O)", "moved_from_there_Å": 0.43, "initial-state_shift_in_r²SCAN_eV": 0.93, "of_which_the_change_from_the_perfect_film_eV": 1.69, "absorption_in_the_perfect_film": {"cross-section_in_Mb_at_every_0.5_eV_from_528_eV": {"r²SCAN, whole hole": "0.00 0.00 0.00 0.00 0.01 0.06 0.15 0.32 0.48 0.61 0.72 0.76 0.79 0.82 0.86 0.83 0.81 0.79 0.65 0.51 0.49 0.53 0.56 0.55 0.57 0.59 0.59 0.57 0.52 0.46 0.40 0.34 0.32 0.31 0.30 0.30 0.33 0.37 0.38 0.37 0.38", "r²SCAN, half a hole": "0.00 0.00 0.00 0.01 0.03 0.09 0.19 0.30 0.40 0.50 0.65 0.81 0.91 0.87 0.78 0.76 0.95 1.09 0.90 0.68 0.63 0.64 0.62 0.65 0.71 0.73 0.76 0.75 0.68 0.59 0.49 0.43 0.40 0.36 0.34 0.36 0.40 0.41 0.40 0.41 0.41", "LAK, whole hole": "0.00 0.00 0.00 0.01 0.03 0.10 0.21 0.36 0.49 0.60 0.72 0.79 0.81 0.79 0.79 0.78 0.79 0.77 0.61 0.50 0.49 0.52 0.53 0.54 0.56 0.55 0.52 0.52 0.48 0.43 0.37 0.34 0.33 0.31 0.30 0.31 0.34 0.37 0.36 0.36 0.36"}, "peaks_in_eV_(and_Mb)": {"r²SCAN, whole hole": "535.1 (0.86), 540.5 (0.59)", "r²SCAN, half a hole": "534.1 (0.91), 536.4 (1.09), 541.2 (0.77)", "LAK, whole hole": "533.9 (0.82), 540.1 (0.57)"}, "edge_eV": {"r²SCAN, whole hole": 531.31, "r²SCAN, half a hole": 531.27, "LAK, whole hole": 531.15}, "mean_energy_eV": {"r²SCAN, whole hole": 538.43, "r²SCAN, half a hole": 538.69, "LAK, whole hole": 538.33}}, "absorption_with_the_defect": {"cross-section_in_Mb_at_every_0.5_eV_from_528_eV": {"r²SCAN, whole hole": "0.00 0.00 0.00 0.00 0.00 0.00 0.00 0.00 0.00 0.03 0.09 0.24 0.46 0.67 1.03 1.42 1.43 1.44 1.51 1.27 0.88 0.70 0.63 0.55 0.51 0.55 0.63 0.64 0.60 0.57 0.53 0.48 0.40 0.35 0.35 0.33 0.30 0.28 0.28 0.29 0.32", "r²SCAN, half a hole": "0.00 0.00 0.00 0.00 0.00 0.00 0.00 0.00 0.01 0.04 0.11 0.21 0.30 0.40 0.56 0.83 1.05 1.10 1.12 1.20 1.35 1.36 1.17 0.90 0.71 0.73 0.79 0.80 0.84 0.84 0.80 0.68 0.54 0.48 0.44 0.40 0.36 0.34 0.34 0.37 0.38", "LAK, whole hole": "0.00 0.00 0.00 0.00 0.00 0.00 0.00 0.00 0.01 0.04 0.12 0.30 0.53 0.77 1.12 1.39 1.32 1.37 1.40 1.13 0.79 0.67 0.60 0.54 0.51 0.56 0.63 0.64 0.58 0.54 0.49 0.45 0.40 0.37 0.36 0.33 0.29 0.27 0.28 0.31 0.34"}, "peaks_in_eV_(and_Mb)": {"r²SCAN, whole hole": "535.7 (1.46), 536.9 (1.51), 541.3 (0.65)", "r²SCAN, half a hole": "538.2 (1.39), 542.2 (0.85)", "LAK, whole hole": "535.5 (1.39), 536.8 (1.42), 541.2 (0.65)"}, "edge_eV": {"r²SCAN, whole hole": 533.52, "r²SCAN, half a hole": 533.71, "LAK, whole hole": 533.39}, "mean_energy_eV": {"r²SCAN, whole hole": 539.04, "r²SCAN, half a hole": 539.86, "LAK, whole hole": 538.99}}, "change_from_the_perfect_film_eV": {"edge": {"r²SCAN, whole hole": 2.2, "r²SCAN, half a hole": 2.44, "LAK, whole hole": 2.24}, "mean energy": {"r²SCAN, whole hole": 0.61, "r²SCAN, half a hole": 1.16, "LAK, whole hole": 0.66}}, "run_times": ["r²SCAN ground state, with core levels and field gradients, in VASP, 2 runs (168 to 169 atoms): 542 to 794 s each on 16 vCPUs (AMD EPYC, Intel Xeon).", "r²SCAN single point with a core hole, and its absorption at that density, in VASP, 2 runs (168 to 169 atoms): 2,925 to 4,980 s each on 16 vCPUs (AMD EPYC).", "r²SCAN single point with half a core hole, and its absorption at that density, in VASP, 2 runs (168 to 169 atoms): 2,245 to 2,376 s each on 16 vCPUs (AMD EPYC).", "LAK single point with a core hole, and its absorption at that density, in VASP, 2 runs (168 to 169 atoms): 3,530 to 3,634 s each on 16 vCPUs (AMD EPYC).", "LAK ground state, with core levels and field gradients, in VASP, 2 runs (168 to 169 atoms): 690 to 1,244 s each on 16 vCPUs (AMD EPYC, Intel Xeon)."]}